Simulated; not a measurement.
{"formula": "BiMgF6", "space_group": "R-3", "property": "a calculation that gave no result", "of": {"calculation": "magnetocrystalline anisotropy", "settings": {"functional": "r2SCAN", "self-consistent": true}}, "method": {"name": "magnetocrystalline anisotropy, for the crystal as relaxed in r²SCAN", "program": "dft"}, "notes": ["The remaining notes are on the crystal's structure and ground state.", "r²SCAN can choose the wrong magnetic order, or give one to a crystal that really has none."], "caution": "The crystal's structure or ground state is in some doubt; see the notes after the results.", "structure": {"cell": {"a": 5.236, "c": 14.4}, "sites": [["Bi", "3a", 0, 0, 0], ["Mg", "3b", 0, 0, 0.5], ["F", "18f", 0.0157, 0.3696, 0.247]], "relaxed_in": "r²SCAN", "starting_structure": "a calculated one from the Materials Project"}, "ground_state": {"method": "r²SCAN", "program": "dft", "energy_above_hull_meV_per_atom": 69, "magnetic_order": "ferromagnetic", "kind_of_order_is_decided_in_this_method": false}, "notes_on_the_results": {"notes": ["The anisotropy is not settled, since with spin–orbit coupling it is left with under 0.1 eV of gap. The finest k-mesh has 343 points, with a smearing of 0.1 eV.", "The remaining notes are on the crystal's structure and ground state.", "Learned potentials relaxed some other structures of this formula and put them higher, and DFT didn't calculate them, so one may still be lower.", "The magnetic order is undecided, since a rougher run with opposed spins, which are slight within the atomic spheres, ended near or below parallel spins and wasn't followed up.", "In r²SCAN, a gap as narrow as this crystal's is often half the real one, or less.", "By the formula's charges, its Bi has a partly filled s shell, so in the real crystal those ions may split into two valences, and have no moments. In our tests the lowest forms of BaBiO₃, SrBiO₃ and BiO₂ had two Bi sites and no moments."]}, "run_times": {"this_calculation": ["r²SCAN single point with force-theorem magnetic anisotropy, stopped by an error (8 atoms, 7×7×7 k-mesh, spin-polarised): 15 s on 16 vCPUs (AMD EPYC).", "r²SCAN single point (8 atoms, 7×7×7 k-mesh, spin-polarised): 15 s on 4 vCPUs (AMD EPYC).", "pymatgen, Ewald sums of magnetic dipoles: 1 s on 4 vCPUs (Intel Xeon).", "r²SCAN+SOC single point (8 atoms, 7×7×7 k-mesh): 26 s on 16 vCPUs (AMD EPYC).", "Together these used 12 vCPU-minutes."]}}